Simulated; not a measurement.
{"formula": "TlWF6", "space_group": "P-1", "property": "refractive index and optical absorption", "method": {"name": "r²SCAN+U by independent particles, moved to HSE06's gap, without excitons, local fields, phonons or spin–orbit coupling", "program": "dft", "known_error": "We have no test on magnets, and in our tests on 54 other crystals with direct gaps over 1.2 eV, it missed the refractive index measured below the gap by 3% on average."}, "notes": ["In a magnet one shift for all transitions is crude, and those within an ion's own shell, which colour many such crystals, are missing. With Tl, spin–orbit coupling could lower the edge by anything from almost nothing to about 1.2 eV, and no value from this spectrum is corrected for that. If p, d or f levels of Tl and W form a band edge, spin–orbit coupling mixes them, which can brighten a weak or forbidden transition, though not one that parity forbids, and can shrink the spread between polarisations.", "Spin–orbit coupling, which is left out, may change the gap and this spectrum.", "The onsets share the error of HSE06's gap. In our one test on a magnet of a 4d or 5d metal HSE06's gap was about 2 eV wider than the measured one, and in 44 magnetic insulators of 3d metals it missed by 0.7 eV on average.", "Coordinates of k are in the reciprocal axes of the conventional cell.", "The remaining notes are on the crystal's structure and ground state.", "The gap in r²SCAN+U may be too narrow, but a U on Mo or W can also open a gap in a crystal that is really a metal.", "The magnetic orders were compared without spin–orbit coupling, which is strong on W, and can change which is lowest.", "r²SCAN+U can choose the wrong magnetic order, or give one to a crystal that really has none.", "A U can give moments to a compound with one d electron that really has none, as it does the metal SrVO₃, and VO₂, whose ions really pair.", "With a U, an order of the d orbitals can distort a crystal far more than it really does."], "caution": "Some of these results are doubtful; see the notes after them.", "values": {"refractive_index_at_long_wavelengths": 1.71, "electronic_permittivity": 2.94, "refractive_index_at_589_nm": 1.76, "refractive_index_at_589_nm_by_polarisation": {"at 30° from a": 1.74, "at 30° from b": 1.76, "at 54° from c": 1.78}, "birefringence_at_long_wavelengths": 0.034, "birefringence_at_589_nm": 0.044, "abbe_number": null, "onset_of_direct_absorption_at_1_per_μm_eV": 4.35, "onset_above_band_gap_eV": 2.31, "onset_of_direct_absorption_at_10_per_μm_eV": 5.06, "direct_absorption_at_589_nm_per_μm": 0.35, "efficiency_of_an_ideal_solar_cell_0.5_μm_thick_by_direct_absorption_percent": 2.2}, "structure": {"cell": {"a": 4.935, "b": 5.145, "c": 5.18, "alpha": 96.47, "beta": 96.01, "gamma": 96.83}, "sites": [["Tl", "1a", 0, 0, 0], ["W", "1h", 0.5, 0.5, 0.5], ["F", "2i", 0.185, 0.583, 0.2986], ["F", "2i", 0.3062, 0.1861, 0.5828], ["F", "2i", 0.4356, 0.7079, 0.8134]], "relaxed_in": "r²SCAN+U (U = 3 eV on W)", "starting_structure": "a calculated one, made by putting other elements into a structure from the Materials Project or the Crystallography Open Database and relaxing it with the learned potential PET-OMat"}, "ground_state": {"method": "r²SCAN+U", "program": "dft", "energy_above_hull_meV_per_atom": 0, "magnetic_order": "ferromagnetic", "kind_of_order_is_decided_in_this_method": false}, "notes_on_the_results": {"notes": ["The least direct gap is 2.04 eV, as in HSE06. That is also its band gap.", "The transition across r²SCAN+U's least direct gap, at the zone-boundary point k = (0, 0.5, 0), is forbidden or nearly so: its Kane energy 2|p|²/m is under 0.01 eV. No transition at that point up to 3.0 eV higher has a mean Kane energy of 1 eV.", "Direct absorption that is under 1 per μm, but can still matter in a thick piece, begins at the least direct gap of 2.04 eV.", "Some polarisation reaches 1 per μm at 4.29 eV, and at 4.40 eV all of them do, a spread of 0.10 eV. The first polarisation lies at 37° from c and the last at 38° from b, 89° apart.", "Up to 9 eV, the mean ε₂, smoothed by 0.1 eV, has peaks of 0.67 at 4.7 eV, 4.8 at 7.2 eV and 4.7 at 7.8 eV.", "Light of 589 nm lies above the direct gap, so the index there is the real part of a complex one, which we haven't tested and which can change fast with the wavelength. The mean index rises by 0.0149 from 656 to 486 nm, for an Abbe number of 50.9, which doesn't count, since the crystal absorbs at or near those wavelengths.", "Sunlight (AM1.5G) offers 13.7 mA/cm² above the band gap of 2.04 eV, of which a film 500 nm thick on a mirror, with no reflection at its front, absorbs 1.5. With only the radiative loss of a perfect absorber with that gap, a film's efficiency would be 2.2%.", "The remaining notes are on the crystal's structure and ground state.", "The crystal's relaxation began in space group R-3 with 8 atoms in the primitive cell, and didn't keep that symmetry.", "The magnetic order is undecided, since the lowest states are too close to rank with confidence.", "The gap depends on the order: in r²SCAN+U and on the same k-points, another state, with opposed spins and no net moment, has a gap that is 0.07 eV wider."]}, "run_times": {"this_property": ["HSE06 single point with band energies, 2 runs (8 atoms, 54 k-points, bands at 6 k-points, spin-polarised): 28 to 29 s each on 16 vCPUs (AMD EPYC).", "PBEsol+U single point, 2 runs (8 atoms, 3×3×3 k-mesh, spin-polarised): 13 to 15 s each on 4 vCPUs (Intel Xeon).", "PBEsol+U search for the lowest filling of the orbitals (8 atoms, 3×3×3 k-mesh, spin-polarised, light settings): 37 s on 4 vCPUs (AMD EPYC).", "r²SCAN+U single point with independent-particle optics (8 atoms, 320 k-points, 160-point k-mesh for the optics, 67 bands, k·p interpolation between the k-points, spin-polarised): 35 s on 16 vCPUs (AMD EPYC).", "r²SCAN+U single point with independent-particle optics (8 atoms, 320 k-points, 1 k-point for the optics, 18 empty bands, spin-polarised): 38 s on 16 vCPUs (AMD EPYC).", "Together these used 39 vCPU-minutes."]}}